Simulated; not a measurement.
{"formula": "C", "space_group": "Fd-3m", "property": "a first look at the phonon spectrum and its stability", "method": {"name": "harmonic phonons in a learned potential, starting from the crystal as relaxed in r²SCAN", "program": "the learned potential PET-OMat", "settings": {"potential": "PET-OMat"}, "run_in": "PET-OMat", "by_quantity": ["standard entropy: PET-OMat, harmonic, on a structure that the potential relaxed and DFT didn't, at 298 K", "heat capacity: PET-OMat, harmonic, at constant volume, on a structure that the potential relaxed and DFT didn't, at 298 K", "highest phonon at Γ without LO–TO splitting: PET-OMat, harmonic, on a structure that the potential relaxed and DFT didn't"], "in_general": "The potential, and not DFT, relaxes the crystal. Force constants come from moving each atom in a supercell. A potential has no electric fields or spins, so the LO–TO splitting is missing. In PET-MAD, 14 of 217 non-magnetic crystals known at room temperature have imaginary modes, and nine in ten of the stable ones' entropies lie within 8% of measured ones (CRC Handbook; Robie and Hemingway, 1995). The potential gives the forces, and no DFT is run. Our own scripts relax the crystal, and find the force constants and frequencies at the calculated wavevectors. phonopy interpolates, and the scripts sum over its modes."}, "notes": ["Dispersion: every mode's frequency in cm⁻¹ along three lines from Γ, in the reciprocal axes of the conventional cell, up to the wave that doubles the primitive cell. A point with * is interpolated."], "structure": {"origin_choice": 2, "cell": {"a": 3.56}, "sites": [["C", "8a", 0.125, 0.125, 0.125]], "relaxed_in": "r²SCAN", "starting_structure": "a measured one from the Crystallography Open Database"}, "values": {"has_no_imaginary_phonon_by_a_learned_potential": true, "lowest_optical_phonon_at_Γ_(negative_if_imaginary)_by_a_learned_potential_in_cm⁻¹": 1245, "highest_phonon_at_Γ_without_the_LO_shift_by_a_learned_potential_in_cm⁻¹": 1245, "lowest_phonon_among_the_waves_that_double_the_cell_(negative_if_imaginary)_by_a_learned_potential_in_cm⁻¹": 541, "most_imaginary_phonon_(negative_or_0_if_there_is_none)_by_a_learned_potential_in_cm⁻¹": 0, "top_of_the_phonon_spectrum_by_a_learned_potential_in_cm⁻¹": 1325, "mean_phonon_frequency_by_a_learned_potential_in_cm⁻¹": 962, "ratio_of_the_lowest_phonon_gap's_upper_edge_to_its_lower_(1_if_there_is_no_gap)_by_a_learned_potential": 1, "zero-point_energy_by_a_learned_potential_in_meV_per_atom": 178.9, "vibrational_entropy_at_298_K_by_a_learned_potential_in_J/(K·mol_of_atoms)": 2.5, "harmonic_heat_capacity_at_298_K_by_a_learned_potential_in_J/(K·mol_of_atoms)": 6.4}, "notes_on_the_results": {"notes": ["Harmonic phonons in the learned potential PET-OMat, which learned PBE, from moving each atom in a supercell at least 12 Å across. The potential itself relaxed the crystal, to 5.71 Å³ per atom, and every value here is for that structure, which DFT didn't relax.", "Stability: no mode is imaginary at the wavevectors that were calculated, and the interpolation finds none between them, though it can miss a weak instability to a uniform strain.", "At Γ the optical modes are at 1245 (×3) cm⁻¹. The whole spectrum's top is 1325 cm⁻¹.", "On the zone's boundary, where a wave doubles the cell, the lowest mode at each point is 541 cm⁻¹ at L and 787 cm⁻¹ at X. The softest moves the atoms mostly across the wavevector.", "The spectrum has no gap wider than 6 cm⁻¹.", "The mean frequency is 962 cm⁻¹. At 298 K the root-mean-square displacement along one axis is 0.043 Å.", "The zero-point energy is 178.9 meV per atom, and the vibrational free energy, with it, is 177 meV per atom at 298 K, 157 at 600 K and 93 at 1000 K. At 298 K the entropy is 2.5 and the heat capacity at constant volume 6.4 J/(K·mol of atoms), which is 25% of 3R. These leave out anharmonicity, thermal expansion and any part of the electrons or spins.", "Along (ζ, 0, 0), ζ = 0: 0 (×3), 1245 (×3); ζ = 1/4*: 283 (×2), 389, 1230 (×2), 1277; ζ = 1/2: 526 (×2), 742, 1187 (×2), 1322; ζ = 3/4*: 706 (×2), 1014, 1118 (×2), 1305; ζ = 1: 787 (×2), 1068 (×2), 1203 (×2).", "Along (ζ, ζ, 0), ζ = 0: as above; ζ = 1/4: 350, 402, 535, 1216, 1226, 1286; ζ = 1/2: 609, 761, 848, 1150, 1216, 1218; ζ = 3/4: 747, 971, 1001, 1051, 1090, 1221; ζ = 1: 787 (×2), 1068 (×2), 1203 (×2).", "Along (ζ, ζ, ζ), ζ = 0: as above; ζ = 1/8*: 225 (×2), 357, 1235 (×2), 1268; ζ = 1/4*: 399 (×2), 680, 1213 (×2), 1294; ζ = 3/8*: 504 (×2), 922, 1194 (×2), 1274; ζ = 1/2: 541 (×2), 1026, 1187 (×2), 1241."]}, "run_times": {"this_calculation": ["The learned potential PET-OMat, relaxation, and finite-displacement phonons in a supercell (256 atoms, 12 displacements): 22 s on 4 vCPUs (AMD EPYC).", "phonopy, phonon spectrum and thermal properties from given force constants (2 atoms): 2 s on 4 vCPUs (Intel Xeon).", "phonopy, phonon dispersion from given force constants (2 atoms): 2 s on 4 vCPUs (Intel Xeon).", "Together these used 1.7 vCPU-minutes."]}}